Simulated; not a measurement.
{"formula": "WMoTe2Se2", "space_group": "P-6m2", "property": "point defect", "of": {"defect": "Te on Se's site"}, "method": {"name": "r²SCAN+rVV10 supercell at one k-point, searched from several starting structures in PBEsol, corrected for its size, and set against HSE06's band edges", "program": "VASP 6.6.1, with our DFT code for the band edges and the permittivity, and pydefect 0.10.1 for the correction"}, "notes": ["Charges from +2 to −2 were calculated, in a supercell of 54 atoms whose images lie 10.2 Å apart. There, at one mean-value k-point, away from Γ, VASP relaxed 14 defect structures with PBEsol, and then, with r²SCAN+rVV10, the best at each charge that the defect held. A relaxation stops, often at its first step in the second functional, once it is predicted to gain under 4 meV more in the first or 8 meV in the second, and that gain is counted. One that runs out of steps may have up to 50 meV left. The size correction (after Kumagai and Oba) uses a static permittivity of 7.5 to 18.2 by axis.", "An electron that might trap itself beside it wasn't sought. Only the nearest neighbours are listed, so longer bonds may be left out.", "The remaining notes are on the crystal's structure and ground state.", "Without spin–orbit coupling, a narrow gap in r²SCAN+rVV10 of a compound of Sb, Te, Hg or Tl can be too wide as well as too narrow.", "With spin–orbit coupling a gap in r²SCAN+rVV10 is usually too narrow, so it needn't be nearer the real one than the gap without."], "caution": "Some of these results are doubtful; see the notes after them.", "values": {"host_band_gap_eV": 1.06, "stable_charges": [0], "transition_levels": [], "formation_energy_with_fermi_level_at_valence_band_top_eV": {"0": -0.04}, "formation_energy_with_fermi_level_in_mid_gap_eV": -0.04, "growth_for_these_energies": {"favours_the_defect": "most", "chemical_potentials_from_elements_at_0_K_eV": {"Te": 0.0, "Se": -0.75}, "in_equilibrium_with": ["the phases into which the crystal would decompose, in its place", "solid WSe₂ from the Materials Project", "solid WTe₂ from the Materials Project"]}, "opposite_growth": {"chemical_potentials_from_elements_at_0_K_eV": {"Te": 0.0, "Se": -0.68}, "in_equilibrium_with": ["the phases into which the crystal would decompose, in its place", "solid MoTe₂ from the Materials Project", "solid WSe₂ from the Materials Project", "solid W₂MoSe₆ from our own calculations"], "adds_to_formation_energy_eV": 0.07}}, "structure": {"cell": {"a": 3.412, "c": 13.708}, "sites": [["W", "1a", 0, 0, 0], ["Mo", "1d", "1/3", "2/3", 0.5], ["Te", "2g", 0, 0, 0.3655], ["Se", "2h", "1/3", "2/3", 0.1187]], "relaxed_in": "r²SCAN+rVV10", "starting_structure": "a calculated one from the Alexandria database"}, "ground_state": {"method": "r²SCAN+rVV10", "program": "our DFT code", "energy_above_hull_meV_per_atom": 35, "magnetic_order": "none"}, "notes_on_the_results": {"notes": ["Aligned by the mean electrostatic potential, HSE06's valence-band top lies 0.18 eV below r²SCAN+rVV10's, and its conduction-band bottom 0.11 eV above r²SCAN+rVV10's, whose gap is 0.76 eV with the supercell's settings. These values leave out spin–orbit coupling, which narrows the ground state's gap by 0.13 eV. Unless it is said below, a deep level stays put while those edges move, so its depth changes by that edge's shift.", "The defect is neutral at every Fermi level, with no level in the gap.", "At a charge of 0, it has 3 W at 2.72 Å, where Se had 3 W at 2.56 Å.", "These energies put the crystal 35 meV per atom above its competing phases of other formulas, so it is taken as level with them, which narrows the chemical potentials' range or fixes them.", "When neutral it costs about nothing, so it mixes freely with the host."], "on_the_method": {"known_error": "This sort of defect wasn't checked systematically, but donors' levels deeper than 0.1 eV were 0.4 eV from measured ones on average, and anion vacancies' 0.6 eV; formation energies were 0.5 eV off for Schottky and Frenkel pairs, nearly all in halides, and a like calculation of neutral oxygen vacancies was 0.8 eV off."}}, "run_times": {"this_property": ["Our DFT code, r²SCAN single point, 2 runs (6 atoms): 8 s (98 k-points) and 11 s (363 k-points) on 4 vCPUs (AMD EPYC).", "Our DFT code, r²SCAN single point with band energies, 2 runs (6 atoms, 243 k-points): 10 s (bands at 18 k-points) and 21 s (bands at 98 k-points) on 4 vCPUs (AMD EPYC).", "Our DFT code, HSE06 single point with band energies (6 atoms, 128 k-points, bands at 3 k-points): 1.7 min on 16 vCPUs (Intel Xeon).", "Our DFT code, HSE06 single point (6 atoms, 128 k-points): 29 s on 16 vCPUs (AMD EPYC).", "Our DFT code, r²SCAN single point with band energies (6 atoms, 243 k-points, bands at 4 k-points): 10 s on 4 vCPUs (Intel Xeon).", "Our DFT code, r²SCAN DFPT Γ-point phonons, permittivity and Born charges with their ground state (6 atoms, 363 k-points, further k-points of its own for the field's response): 38 s on 16 vCPUs (AMD EPYC).", "pydefect, finite-size charge corrections, 11 runs: 2 to 4 s each on 4 vCPUs (AMD EPYC), summing to 32 s.", "Its runs, timed or not, include those on the perfect crystal, and any on an element, but not those behind its hull of competing phases."]}}